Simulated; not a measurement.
{"formula": "TlSrTiBr6", "space_group": "Cc", "property": "band gap", "method": {"name": "HSE06, without phonons or spin–orbit coupling, but for the values that name the coupling", "program": "dft", "known_error": "In our tests on 44 magnetic insulators of 3d metals, HSE06 missed the measured gap, mostly an edge of absorption, by 0.7 eV on average, and was usually too wide."}, "notes": ["Excitations within a partly filled d shell can absorb light far below this gap.", "That is with the moments along c, and is only an estimate, since a magnet's band edges may be other states in the two methods.", "Coordinates of k are in the reciprocal axes of the conventional cell.", "The remaining notes are on the crystal's structure and ground state.", "r²SCAN+U+rVV10 can choose the wrong magnetic order, or give one to a crystal that really has none.", "A U can give moments to a compound with one d electron that really has none, as it does the metal SrVO₃, and VO₂, whose ions really pair.", "With a U, an order of the d orbitals can distort a crystal far more than it really does."], "caution": "The crystal's structure or ground state is in some doubt; see the notes after the results.", "structure": {"cell": {"a": 7.341, "b": 12.583, "c": 11.874, "beta": 90.04}, "sites": [["Tl", "4a", 0, 0.0035, 0], ["Sr", "4a", 0.0023, 0.3253, 0.3241], ["Ti", "4a", 0.0002, 0.3388, 0.8833], ["Br", "4a", 0.0615, 0.4989, 0.5092], ["Br", "4a", 0.2127, 0.2261, 0.0105], ["Br", "4a", 0.2274, 0.2128, 0.5126], ["Br", "4a", 0.2931, 0.0326, 0.2665], ["Br", "4a", 0.2952, 0.3794, 0.7646], ["Br", "4a", 0.4156, 0.3277, 0.2664]], "relaxed_in": "r²SCAN+U+rVV10 (U = 1.4 eV on Ti)", "starting_structure": "a calculated one from the Alexandria database"}, "values": {"band_gap_eV": 2.58, "gap_type": "direct", "valence_top_at": "Γ", "conduction_bottom_at": "Γ", "least_direct_gap_eV": 2.58, "band_gap_with_spin_orbit_eV": 2.57, "sizes_of_the_largest_moments_within_atomic_spheres_μB": {"Ti": 0.87}}, "ground_state": {"method": "r²SCAN+U+rVV10", "program": "dft", "energy_above_hull_meV_per_atom": 36, "band_gap_eV": 1.68, "band_gap_with_spin_orbit_eV": 1.68, "magnetic_order": "ferromagnetic", "kind_of_order_is_decided_in_this_method": false}, "notes_on_the_results": {"notes": ["Both edges belong to the majority spin.", "The conduction bands are as low at a point near k = (0.36, 0, −0.34), to within 0.01 eV.", "The gap with spin–orbit coupling is HSE06's, less the 0.01 eV that the coupling takes from the gap in r²SCAN+U+rVV10 on this structure.", "The remaining notes are on the crystal's structure and ground state.", "The crystal's relaxation moved far from the starting structure.", "The crystal's relaxation began in space group P-31c with 18 atoms in the primitive cell, and didn't keep that symmetry.", "The magnetic order is undecided, since the lowest states are too close to rank with confidence. The spins lie 7.2 Å or more apart and hardly couple, so they would be paramagnetic at all but the lowest temperatures.", "The gap depends on the order: in r²SCAN+U+rVV10 and on the same k-points, another state, with opposed spins and no net moment, has a gap that is 0.05 eV wider."]}, "run_times": {"this_property": ["HSE06 single point with band energies (18 atoms, 18 k-points, bands at 5 k-points, spin-polarised): 3.1 min on 16 vCPUs (Intel Xeon)."]}}